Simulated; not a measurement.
{"material": "amorphous SiO₂/largely crystalline HfO₂ with an oxide layer of 50% Ga and 50% Li", "family": "dipole layers between amorphous silica and largely crystalline hafnia", "design": {"dopant": "Li", "codopant": "Ga", "share": 50}, "added_cations_1e14_per_cm2": {"Ga": 3.63, "Li": 3.63}, "method": "Learned potentials made this structure. NEP89 quenched the two films, and PET-MAD relaxed them, and then, with every mass set to 25 u, melted the middle of the stack at 5000 K, held it at 3200 K for 4.5 ps, cooled it to 1400 K in 9 ps and then to 100 K, and relaxed it. r²SCAN at 500 eV (PAW, Γ point, dipole correction) then relaxed it for up to 12 steps, towards 0.12 eV/Å. Atoms tagged 0 stayed where the potentials put them, and those tagged 2 moved as one body. The undoped stacks' and crystalline oxides' values were calculated beforehand in the DFT code, with the same PAW files. A threshold shift is the vacuum step of a blank, which is the same stack with a layer of HfO₂, less this stack's.", "check_against_measurements": "This method missed its check: for six elements, differences between mean shifts were 0.32 V off, where 0.25 was allowed and predicting no change gives 0.44. That supports a large change's direction, and not its size. The other quantities are unchecked. No measured shift was compared for Ga. No measured shift was compared for Li.", "limits": "There is no silicon channel, gate metal or fixed charge, and the layer was put at the interface by hand. The potentials have no explicit long-range electrostatics. PET-MAD's energies favour large dipoles more than r²SCAN's do, so it probably exaggerates differences between layers. The slab's free faces can set its gap. The melt's height is fixed by an assumed volume for each oxide, which the added thickness mostly repeats.", "note": "This is one small glass. Its step scatters from glass to glass by 0.6 to 1.2 V, depending on the layer, so only the mean of many is a prediction. A state's shares are as the DFT code divides it among the atoms, and another division would give other shares.", "zero_of_the_shifts": "The blank only adds HfO₂ to HfO₂, which should shift nothing, yet its vacuum step lies 0.26 ± 0.05 V from that of the stack with no layer, for an unknown cause. So the zero of these shifts is unsure by about that much, and those from the blank were mostly more negative than the measured ones.", "threshold_shift_of_all_cells_V": {"mean": -0.603, "standard_error": 0.082, "cells": 127, "mean_from_the_stack_with_no_layer": -0.336}, "r2SCAN": {"vacuum_step_hafnia_less_silica_eV": 0.166, "slab_gap_eV": 3.682, "highest_filled_state_shares": {"Si": 0.0, "O": 0.95, "Hf": 0.05, "Ga": 0.0, "Li": 0.0}, "lowest_empty_state_shares": {"Si": 0.05, "O": 0.58, "Hf": 0.15, "Ga": 0.2, "Li": 0.03}, "threshold_shift_V": -1.709, "largest_force_left_eV_per_angstrom": 0.041, "dopants": {"Ga": {"effective_coordination_number": 4.56, "oxygen_bond_angstrom": 1.91, "share_of_its_oxygens_on_Si": 0.18, "share_of_its_oxygens_on_Hf": 0.82}, "Li": {"effective_coordination_number": 3.31, "oxygen_bond_angstrom": 1.947, "share_of_its_oxygens_on_Si": 0.57, "share_of_its_oxygens_on_Hf": 0.57}}, "Si_O_Si_bridges": 43, "oxygens_on_one_Si": 10, "O_O_bonds": 0}, "structure_from_the_learned_potentials": {"cell_angstrom": [10.5, 10.5, 28.0], "elements": "Si O Si Si Si O O O O Si O O Si O O O O O Si O O Si O O Si Si O Si O Si O O O O Si O O Si O Si O O O Si Si O Si Si Si O Si O O O Si O O O O O O O O Si O O O O O Si O O Hf O Hf O O O O O O Hf O O O Hf Hf O Hf O O Hf Hf Hf O O Hf O Hf O O Hf Hf Hf O Hf O O O Hf O O Hf Hf Hf O O O O O O Hf O O Hf O O O O O O O O O O Hf O O Hf Hf O O O O O Ga Li Li Ga O O O O O Li O O Ga Ga Li", "tags": "0000100111000100000111001101100111011011100001101100001110011011110010002212121222122121222221112111211221222211221221211221112222211111121111111111111111111111", "positions_angstrom": [[8.664, 9.329, 6.31], [10.185, 8.838, 6.249], [7.684, 6.596, 6.163], [7.259, 2.282, 8.589], [7.94, 8.946, 11.652], [2.057, 10.131, 6.231], [5.978, 1.662, 7.795], [2.872, 6.365, 12.119], [5.201, 7.44, 11.711], [2.815, 2.388, 9.13], [9.453, 3.037, 5.316], [3.985, 9.291, 7.706], [4.941, 5.082, 6.336], [9.944, 10.262, 9.263], [10.035, 4.465, 7.565], [1.264, 8.725, 8.294], [8.048, 9.364, 7.83], [1.68, 3.224, 8.362], [7.469, 8.053, 8.629], [3.843, 9.503, 12.744], [3.585, 7.344, 9.665], [9.663, 0.248, 16.192], [6.226, 5.941, 5.82], [8.746, 0.332, 5.699], [5.189, 4.359, 9.253], [4.044, 6.532, 11.037], [8.416, 2.32, 7.473], [9.249, 0.726, 10.356], [4.225, 3.108, 9.199], [5.539, 1.998, 6.249], [4.389, 0.881, 5.979], [0.042, 5.981, 12.296], [0.198, 8.05, 10.647], [7.92, 1.55, 9.882], [3.386, 0.126, 7.02], [2.473, 2.118, 10.676], [0.423, 4.735, 10.045], [2.026, 5.938, 6.183], [8.793, 10.315, 11.592], [5.047, 9.054, 11.79], [6.711, 3.683, 9.293], [6.88, 1.986, 5.326], [7.811, 8.13, 5.561], [4.512, 8.522, 9.007], [0.859, 4.606, 8.479], [10.411, 1.683, 10.923], [1.407, 1.131, 11.352], [1.22, 8.806, 6.673], [10.437, 4.526, 11.604], [4.861, 5.188, 10.584], [9.922, 4.499, 5.936], [8.8, 5.603, 5.541], [1.813, 5.718, 7.784], [5.887, 7.891, 8.488], [10.442, 7.56, 12.174], [0.782, 3.534, 12.557], [6.548, 9.446, 12.292], [4.932, 5.23, 7.939], [3.539, 5.602, 5.718], [1.634, 10.181, 10.62], [1.608, 1.001, 12.951], [0.9, 5.006, 5.42], [4.831, 9.566, 10.24], [0.677, 9.267, 9.686], [7.828, 8.214, 10.2], [8.868, 7.982, 12.6], [4.967, 3.49, 6.025], [1.839, 7.519, 5.93], [0.834, 8.137, 13.383], [8.409, 1.913, 5.902], [7.998, 6.759, 7.777], [3.024, 1.074, 8.264], [6.278, 5.247, 21.158], [7.39, 3.497, 20.868], [1.886, 1.858, 17.392], [10.111, 10.495, 20.67], [9.004, 1.025, 17.48], [7.721, 1.748, 22.682], [6.568, 3.328, 13.001], [4.912, 1.745, 22.634], [10.11, 3.49, 20.666], [3.614, 10.494, 22.257], [0.674, 10.434, 16.822], [2.142, 10.494, 20.865], [7.392, 10.5, 20.868], [4.91, 10.236, 18.58], [1.027, 1.744, 21.147], [9.233, 5.686, 17.367], [1.028, 8.745, 21.15], [2.47, 8.746, 22.68], [2.469, 1.747, 22.673], [8.866, 3.495, 22.255], [1.028, 5.243, 21.148], [5.144, 3.697, 18.32], [5.738, 1.736, 18.826], [8.775, 9.435, 15.811], [6.279, 8.749, 21.156], [3.218, 0.331, 17.611], [8.638, 4.16, 16.417], [5.906, 5.381, 19.02], [4.862, 10.498, 20.674], [10.211, 7.055, 18.548], [2.572, 7.015, 14.023], [8.866, 10.497, 22.257], [7.723, 5.246, 22.684], [0.645, 2.662, 14.385], [10.164, 1.746, 22.626], [4.913, 5.246, 22.633], [2.14, 6.995, 20.866], [6.276, 1.748, 21.157], [2.052, 5.467, 15.099], [9.474, 3.874, 14.553], [3.615, 6.994, 22.258], [3.612, 3.495, 22.257], [2.079, 8.939, 17.34], [10.109, 6.994, 20.666], [4.912, 8.744, 22.63], [3.787, 8.467, 18.278], [2.469, 5.244, 22.679], [2.237, 1.773, 15.298], [0.886, 1.772, 19.032], [8.868, 6.995, 22.258], [7.722, 8.751, 22.684], [6.117, 8.658, 19.102], [2.017, 5.161, 17.125], [7.388, 2.109, 15.59], [4.861, 6.995, 20.673], [10.164, 5.243, 22.623], [4.861, 3.495, 20.675], [2.141, 3.496, 20.862], [10.164, 8.74, 22.626], [8.835, 8.405, 18.312], [0.945, 8.725, 19.017], [1.227, 7.115, 17.043], [5.135, 3.826, 16.151], [3.014, 0.108, 14.222], [0.598, 3.456, 16.593], [7.39, 6.998, 20.873], [5.794, 2.595, 14.682], [5.485, 5.924, 15.838], [9.977, 1.142, 14.872], [3.996, 5.863, 17.375], [4.722, 1.007, 14.456], [3.109, 3.406, 17.892], [7.311, 3.429, 17.77], [5.049, 7.08, 18.672], [0.03, 3.512, 18.914], [10.118, 10.493, 18.843], [7.237, 1.542, 17.4], [0.976, 5.281, 18.924], [7.295, 5.096, 15.074], [6.309, 7.381, 16.848], [4.51, 6.751, 14.443], [8.815, 4.219, 11.734], [9.591, 8.617, 14.371], [6.4, 10.348, 17.188], [2.662, 8.901, 15.273], [8.07, 4.291, 13.448], [7.485, 8.787, 17.201], [7.299, 3.222, 11.189]]}, "structure_after_r2SCAN": {"cell_angstrom": [10.5, 10.5, 28.0], "elements": "Si O Si Si Si O O O O Si O O Si O O O O O Si O O Si O O Si Si O Si O Si O O O O Si O O Si O Si O O O Si Si O Si Si Si O Si O O O Si O O O O O O O O Si O O O O O Si O O Hf O Hf O O O O O O Hf O O O Hf Hf O Hf O O Hf Hf Hf O O Hf O Hf O O Hf Hf Hf O Hf O O O Hf O O Hf Hf Hf O O O O O O Hf O O Hf O O O O O O O O O O Hf O O Hf Hf O O O O O Ga Li Li Ga O O O O O Li O O Ga Ga Li", "tags": "0000100111000100000111001101100111011011100001101100001110011011110010002212121222122121222221112111211221222211221221211221112222211111121111111111111111111111", "positions_angstrom": [[8.664, 9.329, 6.31], [10.185, 8.838, 6.249], [7.684, 6.596, 6.163], [7.259, 2.282, 8.589], [7.977, 8.95, 11.641], [2.057, 10.131, 6.231], [5.978, 1.662, 7.795], [2.892, 6.421, 12.075], [5.252, 7.448, 11.609], [2.832, 2.397, 9.112], [9.453, 3.037, 5.316], [3.985, 9.291, 7.706], [4.941, 5.082, 6.336], [9.96, 10.302, 9.233], [10.035, 4.465, 7.565], [1.264, 8.725, 8.294], [8.048, 9.364, 7.83], [1.68, 3.224, 8.362], [7.469, 8.053, 8.629], [3.868, 9.483, 12.68], [3.578, 7.345, 9.631], [9.873, 0.417, 16.046], [6.226, 5.941, 5.82], [8.746, 0.332, 5.699], [5.194, 4.358, 9.247], [4.059, 6.546, 11.0], [8.416, 2.32, 7.473], [9.275, 0.751, 10.348], [4.248, 3.102, 9.153], [5.539, 1.998, 6.249], [4.389, 0.881, 5.979], [0.089, 6.031, 12.29], [0.208, 8.078, 10.622], [7.936, 1.567, 9.878], [3.386, 0.126, 7.02], [2.518, 2.132, 10.654], [0.472, 4.826, 10.018], [2.026, 5.938, 6.183], [8.825, 10.321, 11.565], [5.087, 9.058, 11.748], [6.724, 3.697, 9.269], [6.88, 1.986, 5.326], [7.811, 8.13, 5.561], [4.512, 8.522, 9.007], [0.859, 4.606, 8.479], [10.441, 1.702, 10.914], [1.444, 1.153, 11.324], [1.22, 8.806, 6.673], [10.523, 4.591, 11.572], [4.843, 5.176, 10.572], [9.922, 4.499, 5.936], [8.8, 5.603, 5.541], [1.813, 5.718, 7.784], [5.887, 7.891, 8.488], [10.49, 7.603, 12.157], [0.953, 3.611, 12.438], [6.58, 9.443, 12.266], [4.932, 5.23, 7.939], [3.539, 5.602, 5.718], [1.655, 10.205, 10.585], [1.703, 1.03, 12.899], [0.9, 5.006, 5.42], [4.851, 9.589, 10.207], [0.682, 9.297, 9.672], [7.854, 8.212, 10.189], [8.912, 8.002, 12.586], [4.967, 3.49, 6.025], [1.839, 7.519, 5.93], [0.893, 8.212, 13.333], [8.409, 1.913, 5.902], [7.998, 6.759, 7.777], [3.024, 1.074, 8.264], [6.53, 5.406, 20.974], [7.642, 3.656, 20.683], [2.137, 2.01, 17.235], [10.363, 10.654, 20.486], [9.208, 1.217, 17.317], [7.973, 1.907, 22.497], [6.65, 3.494, 12.885], [5.164, 1.903, 22.449], [10.362, 3.649, 20.482], [3.866, 10.653, 22.072], [0.887, 10.589, 16.654], [2.394, 10.652, 20.68], [7.644, 10.658, 20.684], [5.14, 10.389, 18.406], [1.279, 1.903, 20.963], [9.452, 5.854, 17.212], [1.28, 8.903, 20.965], [2.722, 8.904, 22.495], [2.721, 1.906, 22.489], [9.118, 3.653, 22.07], [1.28, 5.402, 20.964], [5.374, 3.851, 18.175], [5.961, 1.887, 18.635], [8.97, 9.621, 15.661], [6.531, 8.907, 20.972], [3.46, 0.469, 17.4], [8.85, 4.334, 16.289], [6.152, 5.548, 18.82], [5.114, 10.656, 20.489], [10.438, 7.22, 18.379], [2.689, 7.138, 13.968], [9.118, 10.656, 22.072], [7.975, 5.404, 22.5], [0.848, 2.85, 14.309], [10.416, 1.904, 22.442], [5.165, 5.405, 22.448], [2.392, 7.153, 20.682], [6.528, 1.906, 20.973], [2.185, 5.531, 14.954], [9.65, 4.022, 14.422], [3.867, 7.152, 22.074], [3.864, 3.653, 22.072], [2.303, 9.089, 17.205], [10.361, 7.152, 20.482], [5.164, 8.903, 22.445], [4.014, 8.62, 18.133], [2.721, 5.403, 22.494], [2.483, 1.957, 15.144], [1.128, 1.912, 18.855], [9.12, 7.154, 22.073], [7.974, 8.91, 22.499], [6.368, 8.815, 18.897], [2.241, 5.299, 16.99], [7.507, 2.242, 15.384], [5.113, 7.154, 20.489], [10.416, 5.401, 22.439], [5.113, 3.654, 20.49], [2.393, 3.655, 20.677], [10.416, 8.899, 22.441], [9.073, 8.569, 18.121], [1.168, 8.883, 18.845], [1.462, 7.26, 16.876], [5.312, 3.974, 15.982], [3.156, 0.218, 14.137], [0.807, 3.591, 16.464], [7.642, 7.157, 20.689], [5.886, 2.7, 14.524], [5.672, 6.076, 15.678], [10.173, 1.338, 14.747], [4.203, 6.022, 17.216], [4.892, 1.065, 14.22], [3.341, 3.554, 17.746], [7.507, 3.585, 17.582], [5.288, 7.239, 18.492], [0.274, 3.644, 18.729], [10.353, 10.664, 18.666], [7.434, 1.696, 17.198], [1.202, 5.431, 18.751], [7.501, 5.281, 14.941], [6.52, 7.542, 16.644], [4.636, 6.849, 14.296], [8.921, 4.246, 11.667], [9.732, 8.678, 14.32], [6.605, 10.504, 16.997], [2.83, 8.995, 15.156], [8.184, 4.391, 13.379], [7.685, 8.945, 17.051], [7.385, 3.321, 11.14]]}, "run_times": ["melt and quench of 2 cells with the learned potential PET-MAD, 64 runs (160 atoms): 3,092 to 6,317 s each on 4 vCPUs (AMD EPYC, Intel Xeon).", "r²SCAN relaxation, 128 runs (160 atoms): 94 to 675 s each on 16 vCPUs (AMD EPYC, Intel Xeon).", "HSE06 single point, 4 runs (160 atoms): 408 to 799 s each on 16 vCPUs (AMD EPYC, Intel Xeon)."]}